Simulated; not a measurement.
{"formula": "Cs3SbCl2F6", "space_group": "C2/m", "property": "refractive index and optical absorption", "method": {"name": "r²SCAN by independent particles, moved to HSE06's gap, without excitons, local fields, phonons or spin–orbit coupling", "program": "dft", "known_error": "In our tests on 54 crystals with direct gaps over 1.2 eV, it missed the refractive index measured below the gap by 3% on average, while Abbe numbers were about a quarter too high, and absorption near the edge was often only half the measured."}, "notes": ["If p, d or f levels of Sb form a band edge, spin–orbit coupling mixes them, which can brighten a weak or forbidden transition, though not one that parity forbids, and can shrink the spread between polarisations.", "The onsets rest on HSE06's gap, which is too narrow in such halides, and leave out excitons, which lower a real edge and so take back part of that error. In our tests on five, that gap lay from 1.5 eV under the measured edge of absorption to 0.3 above it.", "The remaining notes are on the crystal's structure and ground state.", "The gap of a halide in r²SCAN is typically 25 to 35% too narrow, by our tests."], "structure": {"cell": {"a": 16.733, "b": 8.298, "c": 5.128, "beta": 90.97}, "sites": [["Cs", "2a", 0, 0, 0], ["Cs", "4f", 0.25, 0.25, 0.5], ["Sb", "2d", 0, 0.5, 0.5], ["Cl", "4i", 0.1967, 0, 0.0001], ["F", "4i", 0.3968, 0, 0.6486], ["F", "8j", 0.0352, 0.3356, 0.7319]], "relaxed_in": "r²SCAN", "starting_structure": "a calculated one from the Alexandria database"}, "values": {"refractive_index_at_long_wavelengths": 1.46, "electronic_permittivity": 2.13, "refractive_index_at_589_nm": 1.47, "birefringence_at_long_wavelengths": 0.009, "birefringence_at_589_nm": 0.01, "abbe_number": 55, "onset_of_direct_absorption_at_1_per_μm_eV": 4.5, "onset_above_band_gap_eV": 0.16, "onset_of_direct_absorption_at_10_per_μm_eV": 7.5, "direct_absorption_at_589_nm_per_μm": 0, "efficiency_of_an_ideal_solar_cell_0.5_μm_thick_by_direct_absorption_percent": 0.0}, "ground_state": {"method": "r²SCAN", "program": "dft", "energy_above_hull_meV_per_atom": 56, "magnetic_order": "none"}, "notes_on_the_results": {"notes": ["Every transition is moved up by 0.86 eV, which makes the least direct gap 4.34 eV, as in HSE06. That is also its band gap.", "The transition across r²SCAN's least direct gap, at Γ, is weak: its Kane energy 2|p|²/m is 0.07 eV, as a mean over polarisations. No transition at that point up to 3.0 eV higher has a mean Kane energy of 1 eV.", "Some polarisation reaches 1 per μm at 4.41 eV, and at 4.90 eV all of them do, a spread of 0.48 eV. The first polarisation lies at 5° from a and the last along b, 90° apart. In between, the strongest absorption falls back to 1.0 per μm, at 4.80 eV.", "Up to 11 eV, the mean ε₂, smoothed by 0.1 eV, has peaks of 1.8 at 8.7 eV and 1.6 at 9.6 eV."]}, "run_times": {"this_property": ["HSE06 single point with band energies (12 atoms, 18 k-points, bands at 5 k-points): 21 s on 16 vCPUs (Intel Xeon).", "r²SCAN single point with independent-particle optics (12 atoms, 48 k-points, 112 bands, k·p interpolation between the k-points): 53 s on 4 vCPUs (Intel Xeon).", "r²SCAN single point with independent-particle optics (12 atoms, 48 k-points, 1 k-point for the optics, 27 empty bands): 26 s on 4 vCPUs (Intel Xeon).", "Together these used 11 vCPU-minutes."]}}